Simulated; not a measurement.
{"formula": "TiTeSe", "space_group": "P3m1", "property": "plasma frequency and Fermi velocity", "method": {"name": "r²SCAN+rVV10", "program": "The DFT code and BoltzTraP2 26.3.1", "known_error": "In our tests on 28 metals, its plasma frequencies missed the measured ones by 13% in the median and were mostly too high, most of all in the magnets Fe and FeSn, at 1.7 and 2.6 times the measured."}, "notes": ["BoltzTraP2 interpolated the bands from 832 irreducible k-points. The sums over the Fermi surface are at 300 K, without spin–orbit coupling. The plasma frequency is Drude's, unscreened. All electrons are taken to have one mean free path λ, which isn't calculated. Correlations that make electrons heavier are left out."], "values": {"plasma_frequency_eV": 2.18, "rms_fermi_velocity_1e5_m_per_s": 3.6, "resistivity_times_mean_free_path_1e-16_ohm_m2": 42.2, "lowest_plasma_frequency_eV": 0.7, "highest_plasma_frequency_eV": 2.62, "resistivity_times_mean_free_path_along_best_axis_1e-16_ohm_m2": 30.1, "resistivity_times_mean_free_path_along_worst_axis_1e-16_ohm_m2": 214}, "structure": {"cell": {"a": 3.654, "c": 6.431}, "sites": [["Ti", "1a", 0, 0, 0], ["Te", "1b", "1/3", "2/3", 0.2827], ["Se", "1c", "2/3", "1/3", 0.7821]], "relaxed_in": "r²SCAN+rVV10", "starting_structure": "a calculated one from the Materials Project"}, "ground_state": {"method": "r²SCAN+rVV10", "program": "dft", "energy_above_hull_meV_per_atom": 0, "magnetic_order": "none"}, "notes_on_the_results": {"notes": ["The plasma frequency is 2.62 eV in the ab plane and 0.70 along c, with a root mean square of 2.18. On their own k-mesh, these sums have 0.35 states per eV and atom at the Fermi level.", "The resistivity times λ is 30.1 × 10⁻¹⁶ Ω m² in the ab plane and 214 along c, with a harmonic mean of 42.2."]}, "run_times": {"this_property": ["r²SCAN+rVV10 single point with band energies, 4 runs (3 atoms, 726 k-points): from 11 s (bands at 119 k-points) to 15 s (bands at 320 k-points) on 4 vCPUs (AMD EPYC), summing to 53 s.", "r²SCAN+rVV10 single point with band energies (3 atoms, 726 k-points, bands at 832 k-points): 11 s on 16 vCPUs (AMD EPYC).", "BoltzTraP2, band interpolation and Boltzmann transport, 3 runs (3 atoms, 3 bands): from 4 s (119 irreducible k-points) to 7 s (832 irreducible k-points) on 4 vCPUs (AMD EPYC), summing to 15 s.", "Together these used 7.5 vCPU-minutes."]}}